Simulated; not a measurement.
{"formula": "BaLa5Te8", "space_group": "I-4", "property": "relaxed structure and formation energy", "method": {"name": "r²SCAN+rVV10", "program": "dft", "known_error": "On compounds with a large volume per atom in our tests, it missed measured formation enthalpies by 0.06 eV per atom and volumes by 1.7% on average. Its competing phases and elements may have used any of our builds. Put on one zero, their energies agreed within 0.13 meV per atom in nine of ten, but about one magnetic run in fifty ended in another state."}, "notes": ["A learned potential took the relaxation's first steps, and DFT finished it. No distortion of lower symmetry was looked for, except any that an order of spins or orbitals brings, so the crystal may be unstable against one.", "The values with spin–orbit coupling rest on a further run, with no atom moved. All the others leave it out.", "The hull is built from a list of measured and predicted phases of these elements, in the same method. Most of those were relaxed by a learned potential and then loosely by DFT, which in a few left the potential's cell as it was.", "The states at the Fermi level are averaged over about 0.1 eV.", "A label such as La1 counts that element's sites, in the structure's order.", "The formation energy is relative to bcc Ba, double hcp La and trigonal Te.", "Our list of phases has no other structure of this formula, so none was compared."], "values": {"formation_energy_eV_per_atom": -1.911, "energy_above_hull_meV_per_atom": 5, "cohesive_energy_eV_per_atom": 5.01, "band_gap_eV": 0.0, "states_at_fermi_level_per_eV_per_atom": 0.63, "unenhanced_sommerfeld_coefficient_mJ_per_K2_per_mol_of_atoms": 1.49, "density_g_per_cm3": 6.62, "volume_Å3_per_atom": 33.19, "magnetic_order": "none", "formation_energy_with_spin_orbit_eV_per_atom": -1.904, "band_gap_with_spin_orbit_eV": 0.0, "states_at_fermi_level_with_spin_orbit_per_eV_per_atom": 0.62, "dimensions_of_bonding": 3, "is_polar": false, "nearest_neighbours_Å": {"La–Te": 3.24, "Ba–Te": 3.38}, "neighbours": {"Ba": "8 Te (4 at 3.38 and 4 at 3.54 Å)", "La1": "8 Te (4 at 3.28 and 4 at 3.43 Å)", "La2": "8 Te at 3.24 to 3.50 Å", "Te1": "5 La at 3.24 to 3.50 Å and 1 Ba at 3.54 Å", "Te2": "5 La at 3.27 to 3.46 Å and 1 Ba at 3.38 Å"}, "lowest_mixture_of_other_formulas": [{"formula": "BaLa2Te4", "space_group": "I-42d", "share_of_atoms": 0.5, "formation_energy_eV_per_atom": -1.958, "structure_is_by_analogy": true}, {"formula": "La2Te3", "space_group": "Pnma", "share_of_atoms": 0.357, "formation_energy_eV_per_atom": -1.885, "structure_is_by_analogy": true}, {"formula": "LaTe", "space_group": "Fm-3m", "share_of_atoms": 0.143, "formation_energy_eV_per_atom": -1.842, "structure_is_from": "the Materials Project"}], "energy_above_that_mixture_meV_per_atom": 5}, "structure": {"cell": {"a": 9.775, "c": 9.727}, "sites": [["Ba", "2a", 0, 0, 0], ["La", "2c", 0, 0.5, 0.25], ["La", "8g", 0.1271, 0.2514, 0.6278], ["Te", "8g", 0.0752, 0.1781, 0.3072], ["Te", "8g", 0.0784, 0.3333, 0.9497]], "relaxed_in": "r²SCAN+rVV10", "before_relaxation": {"source": "a calculated one from the Alexandria database", "space_group": "I-4", "cell": {"a": 9.811, "c": 9.764}, "sites": [["Ba", "2a", 0, 0, 0], ["La", "2c", 0, 0.5, 0.25], ["La", "8g", 0.1271, 0.2514, 0.628], ["Te", "8g", 0.0762, 0.1779, 0.3072], ["Te", "8g", 0.0791, 0.335, 0.9503]]}}, "notes_on_the_results": {"notes": ["Through its 8 Te, Ba shares faces with 8 La, edges with 4 La, and corners with 8 La. Through its 8 Te, La1 shares faces with 8 La, edges with 4 Ba, and corners with 8 La. Through its 8 Te, La2 shares faces with 2 Ba and 6 La, edges with 4 La, and corners with 2 Ba and 6 La.", "The relaxed crystal is itself among the listed phases, one from Alexandria.", "No lower state came from starting with parallel spins.", "Its Fermi level lies about 0.3 eV above a gap of about 1.5 eV, with 1 electron between them for every 14 atoms."]}, "run_times": {"relaxation_and_ground_state": ["The learned potential PET-MAD, first guess at the structure, which DFT may not use (14 atoms): 14 s on 4 vCPUs (AMD EPYC).", "r²SCAN+rVV10 single point, 4 runs (14 atoms): from 24 s (3×3×3 k-mesh, spin-polarised) to 64 s (72 k-points, light settings) on 4 vCPUs, summing to 2.7 min.", "r²SCAN+rVV10 single point (14 atoms, 192 k-points): 15 s on 16 vCPUs (AMD EPYC).", "r²SCAN+rVV10 relaxation (14 atoms, 96 k-points, 4 steps): 4 s on one H100 GPU.", "r²SCAN+rVV10 single point with band energies (14 atoms, 96 k-points, bands at 89 k-points): 3.2 min on 4 vCPUs (Intel Xeon Platinum 8375C).", "r²SCAN+rVV10 single point with density of states (14 atoms, 45 k-points, 360-point k-mesh for the density of states): 15 s on 16 vCPUs (AMD EPYC).", "r²SCAN+rVV10+SOC single point with density of states (14 atoms, 45 k-points, 360-point k-mesh for the density of states): 1.8 min on 16 vCPUs (Intel Xeon).", "Together these used 62 vCPU-minutes and 4 s of an H100."]}}